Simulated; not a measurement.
{"formula": "AgSnTeO6", "space_group": "C2/c", "property": "altermagnetism and spin splitting", "method": {"name": "r²SCAN", "program": "dft", "known_error": "Its classing of a given order agreed with a second analysis for all 137 antiferromagnets in our tests, and r²SCAN overstated the largest splitting by 40% in the one metal that we set against photoemission (Yang et al., arXiv:2405.12575)."}, "notes": ["In the calculated order, spins are opposed in all of the Ag–Ag pairs at 4.77 Å and in none at 5.20 Å. The real crystal's pattern can be another.", "The remaining notes are on the crystal's structure and ground state.", "r²SCAN can choose the wrong magnetic order, or give one to a crystal that really has none."], "caution": "Some of these results are doubtful; see the notes after them.", "values": {"is_altermagnet": true, "largest_spin_moment_within_a_sphere_μB": 0.46, "wave_type": "d", "mean_splitting_in_the_top_1_eV_of_filled_states_eV": 0.041, "mean_splitting_in_the_bottom_1_eV_of_empty_states_eV": 0.076, "is_clearly_below_other_sorts_of_order": false, "best_other_order_less_best_altermagnet_meV_per_magnetic_atom": -4.0}, "structure": {"cell": {"a": 5.2, "b": 9.409, "c": 9.543, "beta": 91.58}, "sites": [["Ag", "4a", 0, 0, 0], ["Sn", "4e", 0, 0.3049, 0.25], ["Te", "4e", 0, 0.6352, 0.25], ["O", "8f", 0.1466, 0.4796, 0.36], ["O", "8f", 0.1772, 0.2248, 0.8605], ["O", "8f", 0.1978, 0.149, 0.3668]], "relaxed_in": "r²SCAN", "starting_structure": "a calculated one from the Alexandria database"}, "ground_state": {"method": "r²SCAN", "program": "dft", "energy_above_hull_meV_per_atom": 40, "magnetic_order": "antiferromagnetic"}, "notes_on_the_results": {"notes": ["These values belong to the calculated collinear order, which may well not be the real one, and another order would have others. With no atom moved, an order that alternates from cell to cell lies 4 meV per Ag lower than the order that the search found.", "It is an altermagnet, of d-wave type. No translation or inversion takes one spin's atoms to the other's, but a twofold rotation does. So the two spins' bands are split, with a sign that changes across two surfaces through Γ. Of the orders that were searched, the best that isn't an altermagnet lies within 1 meV per Ag of it, which is too close to rank. That compares the best order of each sort on the structure and k-points of the search's rougher runs, and so leaves out what each gains by relaxing. An order that alternates from cell to cell is no altermagnet. For each of the 5 distinct ways to double the cell, the one that is most like this order was also run, with no atom moved from this order's own relaxed structure. The lowest of those, which alternates across the (010) planes, lies 4 meV per Ag lower. The energy that is given for the best other order counts the lowest of the doubled cells too.", "The splittings leave out spin–orbit coupling, and are between each band and the same band of the other spin at its k-point. A mean splitting is over a mesh of 1,009 k-points that is skewed to keep off the planes where symmetry allows no splitting. The largest splitting found in the top 1 eV of the filled states is 0.29 eV, between −0.37 and −0.08 eV from the valence top, at a point near k = (0.18, 0.6, −0.45). Bands are paired in order of energy, which understates a splitting where they cross. Here k is in the reciprocal axes of the conventional cell.", "Its class and wave type belong to the distorted crystal, and can be others in space group P-31c, with which the relaxation began.", "The remaining notes are on the crystal's structure and ground state.", "The crystal's relaxation began in space group P-31c with 18 atoms in the primitive cell, and didn't keep that symmetry.", "Against the structure on which the magnetic orders were first compared, the lowest one's relaxation strains the crystal by up to 2.6% and shifts atoms by up to 0.35 Å.", "Without a U, the gap in r²SCAN of a compound with moments on an open d shell can be several times too narrow."]}, "run_times": {"this_property": ["r²SCAN single point with band energies (18 atoms, 160 k-points, bands at 504 k-points, spin-polarised): 59 s on 16 vCPUs (AMD EPYC).", "r²SCAN single point, 6 runs (spin-polarised): from 23 s to 62 s (both of those: 36 atoms, 48 k-points) on 16 vCPUs (AMD EPYC), summing to 4.0 min.", "Together these used 81 vCPU-minutes."]}}